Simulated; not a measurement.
{"formula": "K2SrNp2O7", "space_group": "I4/mmm", "property": "Mössbauer parameters", "of": {"nucleus": "237Np"}, "method": {"name": "r²SCAN", "program": "dft", "known_error": "In our tests its isomer shifts missed 6 measured ones by 6 mm/s on average, of a range of 92."}, "notes": ["The parameters are for atoms at rest. They are calculated with harder PAW data than usual. Velocities are for the γ ray of 59.54 keV. They are calculated without the U, on the structure and in the magnetic order that r²SCAN+U gave. The coupling is eQVzz, for the ground level's tabulated quadrupole moment Q of +3886 mb (Stone, IAEA, INDC(NDS)-0833, 2021).", "The isomer shift is against NpAl₂, from the density at the nucleus by a straight line that is fitted to the measured shifts of 6 sites. So few sites, of which only one is in a metal, make the known error itself unsure. The one of Np(VI) was missed by 16 mm/s when it was left out of the fit. We haven't compared this nucleus's calculated couplings with measured ones.", "Spin–orbit coupling is left out, which can move the gradients at and beside Np. In our tests it moved some heavy elements' by next to nothing, and Bi's in Bi₂Se₃ by over half.", "The gradients are those of the magnetic state, whose order, uneven filling of the orbitals or slight distortion can give a site a gradient or an asymmetry that the structure's symmetry forbids.", "The remaining notes are on the crystal's structure and ground state.", "The ground state's moments on neptunium are the spins alone, without the orbital moments that spin–orbit coupling brings. The real moments on neptunium, and their order, may be quite different, or they may vanish.", "With spin–orbit coupling a gap in r²SCAN+U is usually too narrow, so it needn't be nearer the real one than the gap without.", "r²SCAN+U can choose the wrong magnetic order, or give one to a crystal that really has none."], "caution": "The crystal's structure or ground state is in some doubt; see the notes after the results.", "values": {"sites": {"Np": {"isomer_shift_mm_per_s": -36, "quadrupole_coupling_mm_per_s": null}}}, "structure": {"cell": {"a": 4.344, "c": 21.713}, "sites": [["K", "4e", 0, 0, 0.1906], ["Sr", "2a", 0, 0, 0], ["Np", "4e", 0, 0, 0.4025], ["O", "2b", 0, 0, 0.5], ["O", "4e", 0, 0, 0.3122], ["O", "8g", 0, 0.5, 0.0854]], "relaxed_in": "r²SCAN+U (U = 1 eV on Np)", "starting_structure": "a calculated one from the Alexandria database"}, "ground_state": {"method": "r²SCAN+U", "program": "dft", "energy_above_hull_meV_per_atom": 48, "magnetic_order": "antiferromagnetic"}, "notes_on_the_results": {"notes": ["At Np the calculation gives a quadrupole coupling eQVzz of +34.99 mm/s, from Vzz = +17.9 towards a neighbouring O and η = 0.48, with Vzz in 10²¹ V/m².", "No quadrupole coupling is given as a value, since the f shell may be partly filled, and this calculation can't be relied on for which of its orbitals are filled.", "No hyperfine field is given, since at Np it usually comes mostly from the 5f electrons' orbital moment, which needs spin–orbit coupling.", "The remaining notes are on the crystal's structure and ground state.", "An order of the f orbitals strains the crystal by up to 0.3% and shifts atoms by up to 0.06 Å, which is averaged out in the structure that is given.", "The electrons with a U may settle in several states, and this is the lowest that a search found in this cell."]}, "run_times": {"this_property": ["r²SCAN single point (12 atoms, 50 k-points, spin-polarised): 2.6 min on 4 vCPUs (Intel Xeon).", "r²SCAN single point (12 atoms, 210 k-points, spin-polarised): 1.9 min on 16 vCPUs (Intel Xeon).", "r²SCAN single point with electric field gradients (12 atoms, 210 k-points, spin-polarised, 800 eV cutoff): 5.6 min on 16 vCPUs (Intel Xeon).", "Together these used 2.2 vCPU-hours."]}}